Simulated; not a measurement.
{"formula": "CrRu4Al3", "space_group": "P4/mmm", "property": "relaxed structure and formation energy", "method": {"name": "r²SCAN", "program": "dft", "known_error": "On magnetic metals in our tests, it missed measured formation enthalpies by 0.08 eV per atom and volumes by 2% on average. Its competing phases and elements may have used any of our builds. Put on one zero, their energies agreed within 0.13 meV per atom in nine of ten, but about one magnetic run in fifty ended in another state."}, "notes": ["A learned potential took the relaxation's first steps, and DFT finished it. No distortion of lower symmetry was looked for, except any that an order of spins or orbitals brings, so the crystal may be unstable against one.", "The hull is built from a list of measured and predicted phases of these elements, in the same method. Most of those were relaxed by a learned potential and then loosely by DFT, which in a few left the potential's cell as it was.", "In our tests the cohesive energies of 22 transition metals missed by 0.4 eV per atom on average, and a compound carries its elements' errors in proportion.", "The states at the Fermi level are averaged over about 0.1 eV.", "A label such as Ru1 counts that element's sites, in the structure's order.", "The formation energy is relative to antiferromagnetic bcc Cr, hcp Ru and fcc Al.", "r²SCAN puts the magnetic metals Cr, Fe and Co too low in energy beside many of their compounds, so one that has been made can seem unstable, most of all where that element is among its competing phases. In our tests, the formation energies of CoSb, Co₂P, Zr₂Co, HfCo₂, FeGe, FeSi and Cr₃Si lay about 0.1 to 0.2 eV per atom above measured ones, but those of Pt's alloys with Cr or Fe (CrPt₃, FePt, FePt₃ and Fe₃Pt) lay about as far below.", "r²SCAN can give a metal moments that are too large, or that the real one lacks, and can choose the wrong order."], "caution": "Some of these results are doubtful; see the notes after them.", "values": {"formation_energy_eV_per_atom": -0.537, "energy_above_hull_meV_per_atom": 14, "cohesive_energy_eV_per_atom": 5.47, "band_gap_eV": 0.0, "states_at_fermi_level_per_eV_per_atom": 0.6, "unenhanced_sommerfeld_coefficient_mJ_per_K2_per_mol_of_atoms": 1.41, "density_g_per_cm3": 8.45, "volume_Å3_per_atom": 13.2, "magnetic_order": "antiferromagnetic", "kind_of_order_is_decided_in_this_method": false, "net_moment_μB_per_formula_unit": 0.0, "dimensions_of_bonding": 3, "is_polar": false, "nearest_neighbours_Å": {"Ru–Al": 2.55, "Cr–Ru": 2.57}, "neighbours": {"Cr": "8 Ru at 2.57 Å, 4 Cr at 2.97 Å and 2 Al at 3.04 Å", "Ru1": "4 Cr at 2.57 Å, 4 Al at 2.61 Å and 6 Ru (1 at 2.96, 4 at 2.97 and 1 at 3.01 Å)", "Ru2": "8 Al (4 at 2.55 and 4 at 2.58 Å) and 6 Ru (4 at 2.97, 1 at 3.01 and 1 at 3.02 Å)", "Al1": "8 Ru at 2.58 Å and 6 Al at 2.97 Å", "Al2": "8 Ru (4 at 2.55 and 4 at 2.61 Å), 5 Al at 2.97 Å and 1 Cr at 3.04 Å"}, "lowest_mixture_of_other_formulas": [{"formula": "CrRu3Al2", "space_group": "Cmmm", "share_of_atoms": 0.75, "formation_energy_eV_per_atom": -0.496, "structure_is_by_analogy": true}, {"formula": "RuAl", "space_group": "Pm-3m", "share_of_atoms": 0.25, "formation_energy_eV_per_atom": -0.712, "structure_is_from": "the Materials Project"}], "energy_above_that_mixture_meV_per_atom": 14}, "structure": {"cell": {"a": 2.965, "c": 12.006}, "sites": [["Cr", "1a", 0, 0, 0], ["Ru", "2h", 0.5, 0.5, 0.1232], ["Ru", "2h", 0.5, 0.5, 0.3742], ["Al", "1b", 0, 0, 0.5], ["Al", "2g", 0, 0, 0.2528]], "relaxed_in": "r²SCAN", "before_relaxation": {"source": "a calculated one from the Alexandria database", "space_group": "P4/mmm", "cell": {"a": 2.981, "c": 12.098}, "sites": [["Cr", "1a", 0, 0, 0], ["Ru", "2h", 0.5, 0.5, 0.122], ["Ru", "2h", 0.5, 0.5, 0.374], ["Al", "1b", 0, 0, 0.5], ["Al", "2g", 0, 0, 0.2522]]}}, "notes_on_the_results": {"notes": ["Another structure of this formula, one built by analogy with a form of VRu₄Al₃, in space group I4/mmm, lies 5 meV per atom below the crystal, which counts as a tie, and has nearly the same volume.", "The magnetic order is undecided, since the lowest states are too close to rank with confidence."]}, "run_times": {"relaxation_and_ground_state": ["The learned potential PET-OMat, first guess at the structure, which DFT may not use (8 atoms): 7 s on 4 vCPUs (Intel Xeon).", "r²SCAN single point, 11 runs: from 9 s (8 atoms, 400 k-points, light settings) to 29 s (8 atoms, 1,024 k-points, spin-polarised) on 4 vCPUs (AMD EPYC), summing to 3.5 min.", "r²SCAN single point, 8 runs (spin-polarised): from 10 s (16 atoms, 200 k-points, light settings) to 76 s (32 atoms, 256 k-points) on 16 vCPUs, summing to 4.2 min.", "r²SCAN relaxation, 5 runs (spin-polarised): from 10 s (8 atoms, 864 k-points, 4 steps) to 57 s (32 atoms, 126 k-points, 4 steps) on 16 vCPUs, summing to 2.1 min.", "r²SCAN single point, 2 runs (8 atoms, spin-polarised, light settings): 35 s (400 k-points) and 48 s (392 k-points) on 4 vCPUs (AMD EPYC).", "r²SCAN single point with band energies (16 atoms, 512 k-points, bands at 126 k-points, spin-polarised): 25 s on 16 vCPUs (AMD EPYC).", "Together these used 2.1 vCPU-hours."]}}